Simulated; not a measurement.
{"formula": "Y2CuGe3", "space_group": "Fmmm", "property": "orbital make-up of the electronic states", "method": {"name": "r²SCAN, with Löwdin's projections of the states", "program": "our DFT code", "known_error": "In our tests on 61 crystals, our DFT code and VASP agreed within 0.05 eV on a centre and 1 point on a share nine times in ten, but another choice of orbitals often changes a share by 10 to 60% of itself, and typically moves a centre by 0.1 eV, or by 0.3 for an early metal's d and 0.7 for a metal's p."}, "notes": ["Our DFT code projects the states on free atoms' orbitals, made orthogonal by Löwdin's method, and our own script averages over energy, so counts and shares are approximate.", "A shell's centre is the mean energy of the middle 80% of its filled states, over all its element's atoms, and its marks are the means around their 10% and 90% points. Its count includes its share of the bonds, so a formally empty shell has one too.", "Energies are from the Fermi level, and states are counted down to −12 eV, or −17 for Y 4d, Ge 4s and Ge 4p. A shell may have gaps between its marks, so its centre is a mean and needn't be a level. Weight in a distant band can pull a mark far out, and the centre too.", "Densities of states are of both spins, and are converged to about 5%, except beside narrow peaks and in dips. Those at the Fermi level are averaged over about 0.1 eV, so beside a steep edge they take in its tail.", "The rest of the states lies in shells that aren't named, such as most elements' outer s, or in no orbital, as between the atoms. Most metals' empty p shells aren't projected on, so their neighbours' counts and shares take in part of that weight.", "The d shell of Y is wide enough to take in part of the neighbours' states, so its weight in the filled states and at the Fermi level can be too high."], "values": {"filled_shells": {"Y 4d": {"electrons_per_atom": 2.2, "centre_eV": -2.6, "lower_mark_eV": -8.3, "upper_mark_eV": -0.4}, "Cu 3d": {"electrons_per_atom": 9.7, "centre_eV": -3.99, "lower_mark_eV": -4.8, "upper_mark_eV": -2.9}, "Ge 4s": {"electrons_per_atom": 1.3, "centre_eV": -9.7, "lower_mark_eV": -11.9, "upper_mark_eV": -5.0}, "Ge 4p": {"electrons_per_atom": 3.0, "centre_eV": -3.7, "lower_mark_eV": -7.8, "upper_mark_eV": -1.4}}, "states_at_the_fermi_level_per_eV_per_atom": 0.26, "mean_states_per_eV_per_atom_in_ranges_from_the_fermi_level": {"−1.5 to 0 eV": 0.32, "−0.3 to 0 eV": 0.29, "0 to 0.3 eV": 0.27, "0 to 1.5 eV": 0.4}, "shares_at_the_fermi_level_percent": {"Y 4d": 67, "Ge 4p": 19, "Cu 3d": 4, "Ge 4s": 2, "the rest": 7}, "states_at_the_fermi_level_per_eV_per_atom_of_its_element": {"Y 4d": 0.53, "Cu 3d": 0.067, "Ge 4s": 0.013, "Ge 4p": 0.1}}, "structure": {"cell": {"a": 8.153, "b": 8.216, "c": 14.219}, "sites": [["Y", "8f", 0.25, 0.25, 0.25], ["Y", "8g", 0.2428, 0, 0], ["Cu", "8i", 0, 0, 0.3329], ["Ge", "8i", 0, 0, 0.1708], ["Ge", "16m", 0, 0.2392, 0.4144]], "relaxed_in": "r²SCAN", "starting_structure": "a calculated one from the Alexandria database"}, "ground_state": {"method": "r²SCAN", "program": "our DFT code", "energy_above_hull_meV_per_atom": 17, "magnetic_order": "none"}, "notes_on_the_results": {"notes": ["Within 1.5 eV of the Fermi level the density of states, per eV and atom and averaged over about 0.1 eV, is highest (0.61) at +1.10 eV. Within 1.5 eV of the Fermi level it is lowest (0.21) at +0.65 eV."]}, "run_times": {"this_property": ["Our DFT code, r²SCAN single point with density of states (12 atoms, 7×7×7 k-mesh, 12×12×12 k-mesh for the density of states): 39 s on 16 vCPUs (AMD EPYC)."]}}